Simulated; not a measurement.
{"formula": "LaErS3", "space_group": "Pnma", "property": "electric field gradients and quadrupole couplings", "method": {"name": "r²SCAN", "program": "our DFT code", "known_error": "In our tests on 74 crystals, 83 quadrupole couplings of various elements lay typically 10% from the measured ones, and within 25% four times in five, though small ones can be far off."}, "notes": ["The gradients are for atoms at rest. Vzz is the tensor's principal value of largest size. A coupling is the size of eQVzz/h, for the isotope's tabulated quadrupole moment Q (Stone, IAEA, INDC(NDS)-0833, 2021). A site's number counts its element's sites in the structure's order.", "Any hyperfine field from the 4f moments of Er is left out.", "The remaining notes are on the crystal's structure and ground state.", "Er is calculated as trivalent, with its 4f electrons held in the core, so their moment and levels are left out. Its PAW file is pslibrary's, regenerated with an added f projector that was set by agreement with VASP.", "The gap in r²SCAN is typically 20 to 30% too narrow, by our tests."], "caution": "Some of these results are doubtful; see the notes after them.", "structure": {"cell": {"a": 16.49, "b": 4.003, "c": 21.485}, "sites": [["La", "4c", 0.158, 0.25, 0.2461], ["La", "4c", 0.1937, 0.25, 0.9205], ["La", "4c", 0.3292, 0.25, 0.087], ["Er", "4c", 0.0654, 0.25, 0.4207], ["Er", "4c", 0.0953, 0.25, 0.7495], ["Er", "4c", 0.4431, 0.25, 0.569], ["S", "4c", 0.0428, 0.25, 0.5523], ["S", "4c", 0.1585, 0.25, 0.0622], ["S", "4c", 0.2086, 0.25, 0.4821], ["S", "4c", 0.2308, 0.25, 0.6785], ["S", "4c", 0.3237, 0.25, 0.315], ["S", "4c", 0.3546, 0.25, 0.8516], ["S", "4c", 0.4411, 0.25, 0.4422], ["S", "4c", 0.4494, 0.25, 0.6928], ["S", "4c", 0.4635, 0.25, 0.1822]], "relaxed_in": "r²SCAN", "starting_structure": "a measured one from the Crystallography Open Database"}, "values": {"sites": {"La1": {"Vzz_1e21_V_per_m2": 7.94, "asymmetry": 0.11, "Vzz_axis": "at 88° to its shortest bond (to S)", "isotope": "139La", "quadrupole_coupling_size_MHz": 39.5, "highest_NQR_line_MHz": 8.46}, "La2": {"Vzz_1e21_V_per_m2": 3.38, "asymmetry": 0.94, "Vzz_axis": "at 47° to its shortest bond (to S)", "isotope": "139La", "quadrupole_coupling_size_MHz": 16.8, "highest_NQR_line_MHz": 3.26}, "La3": {"Vzz_1e21_V_per_m2": -8.35, "asymmetry": 0.36, "Vzz_axis": "towards a neighbouring S", "isotope": "139La", "quadrupole_coupling_size_MHz": 41.6, "highest_NQR_line_MHz": 8.79}, "Er1": {"Vzz_1e21_V_per_m2": null}, "Er2": {"Vzz_1e21_V_per_m2": null}, "Er3": {"Vzz_1e21_V_per_m2": null}, "S1": {"Vzz_1e21_V_per_m2": -2.56, "asymmetry": 0.25, "isotope": "33S", "quadrupole_coupling_size_MHz": 4.3, "highest_NQR_line_MHz": 2.17}, "S2": {"Vzz_1e21_V_per_m2": -2.53, "asymmetry": 0.87, "isotope": "33S", "quadrupole_coupling_size_MHz": 4.24, "highest_NQR_line_MHz": 2.37}, "S3": {"Vzz_1e21_V_per_m2": -2.76, "asymmetry": 0.6, "isotope": "33S", "quadrupole_coupling_size_MHz": 4.63, "highest_NQR_line_MHz": 2.45}, "S4": {"Vzz_1e21_V_per_m2": -3.63, "asymmetry": 0.45, "isotope": "33S", "quadrupole_coupling_size_MHz": 6.1, "highest_NQR_line_MHz": 3.15}, "S5": {"Vzz_1e21_V_per_m2": -1.92, "asymmetry": 0.92, "isotope": "33S", "quadrupole_coupling_size_MHz": 3.23, "highest_NQR_line_MHz": 1.82}, "S6": {"Vzz_1e21_V_per_m2": -3.08, "asymmetry": 0.04, "isotope": "33S", "quadrupole_coupling_size_MHz": 5.17, "highest_NQR_line_MHz": 2.58}, "S7": {"Vzz_1e21_V_per_m2": -2.95, "asymmetry": 0.53, "isotope": "33S", "quadrupole_coupling_size_MHz": 4.96, "highest_NQR_line_MHz": 2.59}, "S8": {"Vzz_1e21_V_per_m2": 2.38, "asymmetry": 0.3, "isotope": "33S", "quadrupole_coupling_size_MHz": 4.0, "highest_NQR_line_MHz": 2.03}, "S9": {"Vzz_1e21_V_per_m2": -2.59, "asymmetry": 0.72, "isotope": "33S", "quadrupole_coupling_size_MHz": 4.35, "highest_NQR_line_MHz": 2.35}}}, "ground_state": {"method": "r²SCAN", "program": "our DFT code", "energy_above_hull_meV_per_atom": 0, "magnetic_order_without_4f_moments": "none"}, "notes_on_the_results": {"notes": ["In 10²¹ V/m², Vzz comes out as −7.52 (asymmetry 0.79) at Er1, +6.78 (asymmetry 0.41) at Er2 and +5.7 (asymmetry 0.10) at Er3. That isn't given as a value, since the 4f electrons are frozen as a round shell, which leaves out their own gradient.", "Where the asymmetry is near 1, Vzz's sign and axis say little."]}, "run_times": {"this_property": ["Our DFT code, r²SCAN single point with electric field gradients (60 atoms, 32 k-points): 89 s on 16 vCPUs (Intel Xeon)."]}}